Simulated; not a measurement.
{"formula": "Np2BrF6", "space_group": "C2/m", "property": "band gap", "method": {"name": "HSE06, without phonons or spin–orbit coupling", "program": "dft", "known_error": "We have no test on such magnets, and in our tests on four magnetic dioxides of actinides HSE06 missed the measured gap by 0.3 eV on average."}, "notes": ["The least direct gap is taken within one spin.", "HSE06's band edges were sought on its k-mesh, at points where the ground state's bands lie at or near their edges, and where its own levels pointed to a narrower gap. So a place that symmetry doesn't fix is usually taken from those bands, and is only rough.", "HSE06 with spin–orbit coupling isn't set up here for magnets.", "Spin–orbit coupling, which is left out, splits a partly filled f shell, and may change this gap markedly.", "Coordinates of k are in the reciprocal axes of the conventional cell.", "The remaining notes are on the crystal's structure and ground state.", "A partly filled 5f shell has several states in r²SCAN, and a calculation can end in one that is up to 0.1 eV per atom above the lowest, with another gap and another ranking of the magnetic orders. An order of the 5f electrons can distort a crystal far more here than it really does: in our tests it strained a cubic one by 3.5%.", "The ground state's moments on neptunium are the spins alone, without the orbital moments that spin–orbit coupling brings. The real moments on neptunium, and their order, may be quite different, or they may vanish.", "r²SCAN puts the filled 5f levels of neptunium too high and the empty ones too low, so the real gap may be much wider than r²SCAN's, as it was by 1.5 to 2 eV in our tests of three dioxides.", "The ground state's two gaps alone don't show whether spin–orbit coupling has inverted the bands.", "r²SCAN can choose the wrong magnetic order, or give one to a crystal that really has none."], "caution": "The crystal's structure or ground state is in some doubt; see the notes after the results.", "structure": {"cell": {"a": 11.648, "b": 4.1, "c": 7.349, "beta": 124.57}, "sites": [["Np", "4i", 0.296, 0, 0.2931], ["Br", "2a", 0, 0, 0], ["F", "4i", 0.2061, 0, 0.5399], ["F", "4i", 0.2301, 0, 0.8919], ["F", "4i", 0.4955, 0, 0.6584]], "relaxed_in": "r²SCAN", "starting_structure": "a calculated one from the Alexandria database"}, "values": {"band_gap_eV": 0.26, "gap_type": "indirect", "valence_top_at": "Γ", "conduction_bottom_at": "near k = (0, 0.54, 0)", "least_direct_gap_eV": 0.33, "least_direct_gap_at": "near k = (1, 0.41, 0)", "band_gap_with_spin_orbit_eV": null}, "ground_state": {"method": "r²SCAN", "program": "dft", "energy_above_hull_meV_per_atom": 41, "band_gap_eV": 0.1, "band_gap_with_spin_orbit_eV": 0.06, "magnetic_order": "ferromagnetic", "kind_of_order_is_decided_in_this_method": false}, "notes_on_the_results": {"notes": ["Both edges belong to the majority spin.", "The remaining notes are on the crystal's structure and ground state.", "The crystal's relaxation began in space group Immm with 9 atoms in the primitive cell, and didn't keep that symmetry.", "The magnetic order is undecided, since an order that lay near or below parallel spins in rougher runs has no final run on this structure."]}, "run_times": {"this_property": ["HSE06 single point with band energies, 3 runs (9 atoms, 45 k-points, spin-polarised): from 4.0 min (bands at 8 k-points) to 8.4 min (bands at 14 k-points) on 16 vCPUs (Intel Xeon), summing to 16 min.", "PBEsol+U single point, 2 runs (9 atoms, 24 k-points, spin-polarised): 15 to 19 s each on 4 vCPUs (Intel Xeon).", "PBEsol+U search for the lowest filling of the orbitals (9 atoms, 24 k-points, spin-polarised, light settings): 64 s on 4 vCPUs (Intel Xeon).", "Together these used 4.5 vCPU-hours."]}}